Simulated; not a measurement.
{"formula": "LaHfNbIr2", "space_group": "I-4m2", "property": "orbital make-up of the electronic states", "method": {"name": "r²SCAN, with Löwdin's projections of the states", "program": "our DFT code", "known_error": "In our tests on 61 crystals, our DFT code and VASP agreed within 0.05 eV on a centre and 1 point on a share nine times in ten, but another choice of orbitals often changes a share by 10 to 60% of itself, and typically moves a centre by 0.1 eV, or by 0.3 for an early metal's d and 0.7 for a metal's p."}, "notes": ["Our DFT code projects the states on free atoms' orbitals, made orthogonal by Löwdin's method, and our own script averages over energy, so counts and shares are approximate.", "A shell's centre is the mean energy of the middle 80% of its filled states, over all its element's atoms, and its marks are the means around their 10% and 90% points. Its count includes its share of the bonds, so a formally empty shell has one too.", "Energies are from the Fermi level, and states are counted down to −12 eV, or −17 for La 5d, Hf 5d and Nb 4d. A shell may have gaps between its marks, so its centre is a mean and needn't be a level. Weight in a distant band can pull a mark far out, and the centre too.", "Densities of states are of both spins, and are converged to about 5%, except beside narrow peaks and in dips. Those at the Fermi level are averaged over about 0.1 eV, so beside a steep edge they take in its tail.", "The rest of the states lies in shells that aren't named, such as most elements' outer s, or in no orbital, as between the atoms. Most metals' empty p shells aren't projected on, so their neighbours' counts and shares take in part of that weight.", "The d shell of La is wide enough to take in part of the neighbours' states, so its weight in the filled states and at the Fermi level can be too high.", "The f shell of La is empty in the free atom, so its count is mixed in from other states, and its weight in the filled states and at the Fermi level depends much on the projection.", "These states are calculated without spin–orbit coupling, which would split Hf 5d and Ir 5d."], "structure": {"cell": {"a": 4.504, "c": 10.736}, "sites": [["La", "2a", 0, 0, 0], ["Hf", "2c", 0, 0.5, 0.25], ["Nb", "2d", 0, 0.5, 0.75], ["Ir", "4e", 0, 0, 0.376]], "relaxed_in": "r²SCAN", "starting_structure": "a calculated one from the Alexandria database"}, "values": {"filled_shells": {"La 5d": {"electrons_per_atom": 2.1, "centre_eV": -2.31, "lower_mark_eV": -4.8, "upper_mark_eV": -0.3}, "La 4f": {"electrons_per_atom": 0.2, "centre_eV": -2.06, "lower_mark_eV": -4.1, "upper_mark_eV": -0.3}, "Hf 5d": {"electrons_per_atom": 3.0, "centre_eV": -2.72, "lower_mark_eV": -4.5, "upper_mark_eV": -0.5}, "Nb 4d": {"electrons_per_atom": 4.2, "centre_eV": -2.58, "lower_mark_eV": -4.5, "upper_mark_eV": -0.5}, "Ir 5d": {"electrons_per_atom": 7.9, "centre_eV": -3.4, "lower_mark_eV": -4.4, "upper_mark_eV": -1.9}}, "states_at_the_fermi_level_per_eV_per_atom": 0.53, "mean_states_per_eV_per_atom_in_ranges_from_the_fermi_level": {"−1.5 to 0 eV": 0.67, "−0.3 to 0 eV": 0.52, "0 to 0.3 eV": 0.62, "0 to 1.5 eV": 0.88}, "shares_at_the_fermi_level_percent": {"La 5d": 27, "Nb 4d": 24, "Hf 5d": 17, "Ir 5d": 14, "La 4f": 2, "the rest": 16}, "states_at_the_fermi_level_per_eV_per_atom_of_its_element": {"La 5d": 0.72, "La 4f": 0.065, "Hf 5d": 0.46, "Nb 4d": 0.63, "Ir 5d": 0.18}}, "ground_state": {"method": "r²SCAN", "program": "our DFT code", "energy_above_hull_meV_per_atom": 17, "magnetic_order": "none"}, "notes_on_the_results": {"notes": ["Within 1.5 eV of the Fermi level the density of states, per eV and atom and averaged over about 0.1 eV, is highest (1.90) at the upper end of that range. Within 1.5 eV of the Fermi level it is lowest (0.43) at −1.00 eV."]}, "run_times": {"this_property": ["Our DFT code, r²SCAN single point with density of states (5 atoms, 9×9×9 k-mesh, 16×16×16 k-mesh for the density of states): 87 s on 4 vCPUs (AMD EPYC)."]}}